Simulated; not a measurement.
{"material": "amorphous Sc₀.₉Ta₀.₁O₁.₆ on GaN", "family": "amorphous insulators on GaN and silicon carbide", "design": {"channel": "GaN", "host": "Sc", "guest": "Ta", "share": 0.1, "nitrogen": 0}, "what": "one cell of amorphous Sc₀.₉Ta₀.₁O₁.₆", "formula": "Sc36Ta4O64", "method": "Quenched from the melt with the learned potential PET-MAD, which also gave the vibrations, and relaxed with its cell in r²SCAN (our DFT code). The gap with vibrations is from one snapshot, so its difference from the gap at rest is noisy. A gap is at Γ. It passes over one filled level for every 20 anions, and up to as many empty ones that are spread over fewer than ten atoms. The number of empty levels that are passed over is 0 in r²SCAN, 0 in HSE06, and in dielectric-dependent PBE0 0 at rest and 1 in the snapshot. So those four gaps may not all end on the same level. With no empty level passed over in each, and the same filled ones, the gaps would be 4.12, 5.24, 5.87 and 5.36 eV. Our DFT code is version 0.2.0, and VASP is version 6.6.1, in our patched build r10. PET-MAD gives forces in two ways, as the gradient of its energy and by a quicker direct prediction, which needn't agree with it. This cell was quenched with the gradient, and the glasses in the method's own check against measurements with the direct forces. The optical permittivity is from r²SCAN in VASP.", "check_against_measurements": {"summary": "Barriers for holes were compared with 18 photoemission values from three groups, mostly of simple oxides on GaN. A change of insulator within one group's values was 0.63 eV off, against 1.03 eV for predicting no change, but among the metal oxides alone it was hardly better than predicting no change. Barriers for electrons failed the same check (1.6 eV off, no better than no change), and oxynitrides, the interface's own dipole and the other properties are unchecked.", "properties": {"barrier for holes": {"bar": "missed, with an error in a change of 0.63 eV, where 0.5 was allowed and predicting no change gives 1.03", "least_change_taken_as_resolved": "0.65 eV"}}, "failed": {"barrier for electrons": "an error in a change of 1.63 eV, against a bar of 0.50 and 1.60 for predicting no change"}}, "known_limit": "Against 12 measured cases on GaN and SiC, ten of this method's conduction edges were within about 0.8 eV, as often high as low. MgO's was about 3 eV too low, and that of an oxide of Al and Ti 1.5 eV too high. So a change in the barrier for electrons between insulators was no better than predicting none.", "caveats": ["By our own rule, a cell is partly crystallised if its cations' strongest Bragg peak is over half a perfect crystal's. Glassy ones have 0.15 to 0.4 of it, and some lie between.", "The hybrid's gaps of these glasses can miss those of real films by about 2 eV either way. Silica's is 9.9 eV against a measured 8.9 (Afanas'ev and Stesmans, 2000), and MgO's barriers on GaN are 2.3 eV for holes and 0.1 for electrons, against a measured 1.2 and 2.8 (Supardan and colleagues, 2019)."], "quench_ps": 13.8, "partly_crystallised": false, "density_g_cm3": 4.33, "optical_permittivity_zz": 4.249, "gap_ev": {"r2scan": 4.124, "hse06": 5.243, "dielectric_dependent_pbe0": 5.872, "dielectric_dependent_pbe0_with_vibrations": 5.519}, "cations": {"Sc": {"anions_around": 5.889, "median_bond_angstrom": 2.116}, "Ta": {"anions_around": 5.75, "median_bond_angstrom": 1.992}}, "largest_force_left_ev_angstrom": 0.056, "structure_from_learned_potential": {"lattice_angstrom": [[10.908, 0.0, 0.0], [0.0, 10.908, 0.0], [0.0, 0.0, 10.908]], "sites_fractional": [["Sc", 0.1374, 0.218, 0.7624], ["Sc", 0.0197, 0.4995, 0.2892], ["O", 0.2638, 0.0708, 0.4325], ["Ta", 0.6611, 0.2157, 0.3915], ["O", 0.0263, 0.1387, 0.3882], ["O", 0.0994, 0.6695, 0.254], ["O", 0.8222, 0.6916, 0.0912], ["Sc", 0.8952, 0.5573, 0.9985], ["O", 0.2613, 0.9391, 0.0137], ["Sc", 0.3058, 0.6493, 0.7484], ["Sc", 0.6663, 0.7371, 0.1584], ["O", 0.1035, 0.5361, 0.447], ["Sc", 0.1461, 0.3284, 0.0657], ["Sc", 0.7707, 0.6134, 0.4458], ["Sc", 0.2429, 0.9494, 0.6203], ["Sc", 0.4484, 0.234, 0.1567], ["O", 0.2163, 0.6506, 0.9049], ["O", 0.5554, 0.3622, 0.7047], ["O", 0.0667, 0.3243, 0.2542], ["O", 0.2997, 0.0835, 0.7346], ["O", 0.8337, 0.5068, 0.3045], ["Sc", 0.9515, 0.7916, 0.2217], ["Sc", 0.2154, 0.4392, 0.5685], ["O", 0.9279, 0.1508, 0.7764], ["Sc", 0.4424, 0.0083, 0.3948], ["O", 0.0364, 0.357, 0.8731], ["O", 0.8937, 0.588, 0.5849], ["Sc", 0.4189, 0.8772, 0.0903], ["Ta", 0.9123, 0.9746, 0.7448], ["O", 0.5189, 0.7214, 0.0025], ["O", 0.2695, 0.3348, 0.7137], ["O", 0.6868, 0.6307, 0.8075], ["O", 0.3824, 0.8973, 0.2639], ["O", 0.3107, 0.3684, 0.4225], ["Sc", 0.8235, 0.7074, 0.7143], ["O", 0.5422, 0.131, 0.2854], ["Sc", 0.4542, 0.4963, 0.4364], ["Sc", 0.2726, 0.7555, 0.313], ["O", 0.6275, 0.911, 0.0913], ["O", 0.7703, 0.2571, 0.2433], ["O", 0.4854, 0.7247, 0.7107], ["O", 0.4125, 0.6713, 0.4025], ["Sc", 0.7015, 0.425, 0.1858], ["Sc", 0.0616, 0.6938, 0.5362], ["O", 0.5895, 0.8977, 0.4101], ["O", 0.9584, 0.8298, 0.4181], ["O", 0.3412, 0.6886, 0.1418], ["Sc", 0.9427, 0.1831, 0.2286], ["O", 0.8037, 0.4043, 0.0319], ["O", 0.122, 0.9093, 0.2359], ["O", 0.3798, 0.5293, 0.6095], ["O", 0.2479, 0.2358, 0.9308], ["O", 0.1956, 0.8193, 0.4774], ["Sc", 0.2084, 0.2324, 0.3536], ["O", 0.2263, 0.8119, 0.7325], ["Sc", 0.0791, 0.9649, 0.0594], ["Sc", 0.4848, 0.0714, 0.6903], ["O", 0.2751, 0.2269, 0.1864], ["O", 0.7827, 0.2744, 0.523], ["O", 0.7182, 0.7672, 0.5676], ["Sc", 0.5573, 0.5497, 0.7057], ["O", 0.9788, 0.8155, 0.684], ["O", 0.7526, 0.139, 0.0197], ["Sc", 0.9552, 0.1708, 0.5552], ["O", 0.0348, 0.9548, 0.874], ["O", 0.7751, 0.8824, 0.8088], ["O", 0.5664, 0.1663, 0.5359], ["O", 0.4807, 0.1883, 0.8528], ["O", 0.5002, 0.9506, 0.8429], ["Sc", 0.3899, 0.3432, 0.8427], ["Sc", 0.8832, 0.2573, 0.9333], ["Sc", 0.526, 0.7703, 0.5236], ["Ta", 0.4452, 0.5532, 0.0535], ["O", 0.4282, 0.9369, 0.5748], ["O", 0.8453, 0.0162, 0.5852], ["O", 0.0431, 0.498, 0.0913], ["O", 0.0785, 0.0496, 0.6268], ["O", 0.766, 0.757, 0.3135], ["O", 0.8078, 0.3639, 0.7665], ["O", 0.2912, 0.4697, 0.0721], ["O", 0.4635, 0.0807, 0.059], ["O", 0.9464, 0.6188, 0.8346], ["Sc", 0.0942, 0.9619, 0.4013], ["Sc", 0.6078, 0.0749, 0.9336], ["Sc", 0.9849, 0.4664, 0.7259], ["Sc", 0.7746, 0.8999, 0.448], ["O", 0.047, 0.7783, 0.0382], ["O", 0.5834, 0.367, 0.3423], ["O", 0.9026, 0.9797, 0.1718], ["O", 0.5759, 0.5748, 0.1811], ["O", 0.518, 0.3833, 0.07], ["O", 0.0543, 0.3205, 0.6146], ["Sc", 0.7275, 0.0383, 0.1743], ["Sc", 0.1708, 0.6341, 0.0779], ["O", 0.6751, 0.1212, 0.755], ["O", 0.4413, 0.5253, 0.8724], ["Sc", 0.0831, 0.7673, 0.8478], ["Ta", 0.6962, 0.2712, 0.6792], ["Sc", 0.3354, 0.0739, 0.9173], ["Sc", 0.5945, 0.7893, 0.8481], ["O", 0.1365, 0.5783, 0.6765], ["O", 0.7646, 0.07, 0.3608], ["O", 0.017, 0.1805, 0.0584], ["O", 0.6097, 0.5616, 0.5214]]}, "structure_after_r2scan": {"lattice_angstrom": [[10.864, 0.08, 0.204], [0.08, 10.5, -0.071], [0.204, -0.071, 11.321]], "sites_fractional": [["Sc", 0.1294, 0.2199, 0.7657], ["Sc", 0.0252, 0.5068, 0.287], ["O", 0.2766, 0.0725, 0.438], ["Ta", 0.6704, 0.2056, 0.3822], ["O", 0.0482, 0.1295, 0.3929], ["O", 0.105, 0.6914, 0.2438], ["O", 0.8223, 0.6958, 0.1235], ["Sc", 0.9027, 0.5809, 0.009], ["O", 0.2559, 0.9286, 0.0123], ["Sc", 0.3069, 0.6549, 0.7459], ["Sc", 0.6656, 0.7483, 0.2219], ["O", 0.1341, 0.5589, 0.4313], ["Sc", 0.1453, 0.3168, 0.0868], ["Sc", 0.7812, 0.5959, 0.4585], ["Sc", 0.2431, 0.9565, 0.6154], ["Sc", 0.4512, 0.2199, 0.1482], ["O", 0.2106, 0.6424, 0.897], ["O", 0.5725, 0.3422, 0.6515], ["O", 0.0718, 0.3246, 0.2628], ["O", 0.2994, 0.097, 0.7235], ["O", 0.842, 0.4914, 0.3143], ["Sc", 0.9491, 0.8051, 0.2188], ["Sc", 0.2159, 0.4453, 0.577], ["O", 0.8803, 0.1751, 0.77], ["Sc", 0.4531, 0.9931, 0.3933], ["O", 0.0168, 0.356, 0.8667], ["O", 0.9028, 0.5926, 0.5852], ["Sc", 0.4073, 0.8727, 0.1069], ["Ta", 0.9012, 0.9879, 0.7441], ["O", 0.4822, 0.7267, 0.9887], ["O", 0.2449, 0.3599, 0.7379], ["O", 0.6834, 0.64, 0.8111], ["O", 0.339, 0.8824, 0.2794], ["O", 0.3171, 0.3606, 0.4405], ["Sc", 0.8179, 0.7142, 0.7157], ["O", 0.5491, 0.1235, 0.2711], ["Sc", 0.4728, 0.4673, 0.4683], ["Sc", 0.2794, 0.6972, 0.3369], ["O", 0.6005, 0.8924, 0.1323], ["O", 0.7691, 0.2397, 0.2254], ["O", 0.4857, 0.7161, 0.7142], ["O", 0.4315, 0.6411, 0.4117], ["Sc", 0.7094, 0.4256, 0.1898], ["Sc", 0.0611, 0.7082, 0.5365], ["O", 0.5925, 0.8586, 0.3861], ["O", 0.983, 0.8555, 0.4169], ["O", 0.3422, 0.6579, 0.156], ["Sc", 0.9478, 0.1354, 0.2405], ["O", 0.808, 0.421, 0.0352], ["O", 0.0805, 0.9766, 0.2129], ["O", 0.3837, 0.5202, 0.6254], ["O", 0.2208, 0.2123, 0.9356], ["O", 0.2107, 0.8115, 0.4822], ["Sc", 0.2132, 0.2372, 0.3571], ["O", 0.2292, 0.8289, 0.7402], ["Sc", 0.0717, 0.9771, 0.0386], ["Sc", 0.4815, 0.0922, 0.6695], ["O", 0.2786, 0.2235, 0.1922], ["O", 0.7911, 0.2661, 0.5097], ["O", 0.7208, 0.7777, 0.5739], ["Sc", 0.5677, 0.5304, 0.7207], ["O", 0.9761, 0.8242, 0.6835], ["O", 0.7335, 0.1416, 0.0], ["Sc", 0.971, 0.1697, 0.5454], ["O", 0.0208, 0.9746, 0.8678], ["O", 0.7672, 0.893, 0.8087], ["O", 0.561, 0.1343, 0.4978], ["O", 0.4622, 0.2134, 0.8515], ["O", 0.4931, 0.9638, 0.8216], ["Sc", 0.3454, 0.3563, 0.876], ["Sc", 0.8781, 0.2625, 0.9541], ["Sc", 0.5349, 0.7563, 0.5325], ["Ta", 0.4576, 0.5495, 0.0545], ["O", 0.4348, 0.9319, 0.5688], ["O", 0.8483, 0.025, 0.5861], ["O", 0.0515, 0.5006, 0.0972], ["O", 0.0752, 0.065, 0.6495], ["O", 0.8033, 0.743, 0.3413], ["O", 0.7907, 0.4091, 0.7471], ["O", 0.301, 0.4472, 0.0454], ["O", 0.46, 0.0683, 0.0415], ["O", 0.9395, 0.6305, 0.8382], ["Sc", 0.146, 0.9511, 0.3682], ["Sc", 0.5948, 0.0993, 0.9026], ["Sc", 0.9803, 0.4726, 0.7308], ["Sc", 0.7946, 0.8994, 0.4544], ["O", 0.041, 0.7774, 0.028], ["O", 0.6036, 0.3717, 0.3538], ["O", 0.872, 0.9705, 0.1472], ["O", 0.5883, 0.5878, 0.1675], ["O", 0.5327, 0.3779, 0.0935], ["O", 0.0545, 0.3291, 0.611], ["Sc", 0.707, 0.0465, 0.1525], ["Sc", 0.1755, 0.6419, 0.0708], ["O", 0.6553, 0.1211, 0.7325], ["O", 0.4666, 0.5055, 0.8818], ["Sc", 0.079, 0.7693, 0.8407], ["Ta", 0.727, 0.2703, 0.6702], ["Sc", 0.3331, 0.0553, 0.9001], ["Sc", 0.5773, 0.7925, 0.8478], ["O", 0.1339, 0.5967, 0.6713], ["O", 0.7829, 0.0591, 0.3513], ["O", 0.0034, 0.1816, 0.0679], ["O", 0.6191, 0.5633, 0.5403]]}, "run_times": ["r²SCAN and HSE06 on the channel's crystal in our DFT code (4 atoms): 11 s on 16 vCPUs (Intel Xeon).", "melt and quench of the insulator on the channel with PET-MAD, 10 runs (286 atoms): 874 to 1,644 s each on 16 vCPUs (AMD EPYC, Intel Xeon).", "r²SCAN relaxation of the stack in our DFT code, 10 runs (376 atoms): 306 to 692 s each on 16 vCPUs (AMD EPYC, Intel Xeon).", "melt, quench and vibrations of the glass with PET-MAD, on its energy's gradient, 6 runs (104 atoms): 2,960 to 3,583 s each on 4 vCPUs (AMD EPYC).", "r²SCAN relaxation of the glass in our DFT code, 6 runs (104 atoms): 109 to 654 s each on 16 vCPUs (AMD EPYC, Intel Xeon).", "levels of the glass in our DFT code, once with HSE06 and twice with dielectric-dependent PBE0, 6 runs (104 atoms): 210 to 414 s each on 16 vCPUs (AMD EPYC)."]}